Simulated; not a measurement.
{"formula": "Sn6As2Se3S", "space_group": "C2/m", "property": "relaxed structure and formation energy", "method": {"name": "r²SCAN+rVV10", "program": "dft"}, "notes": ["A learned potential took the relaxation's first steps, and DFT finished it. No distortion of lower symmetry was looked for, except any that an order of spins or orbitals brings, so the crystal may be unstable against one.", "The values with spin–orbit coupling rest on a further run, with no atom moved. All the others leave it out.", "The hull is built from a list of measured and predicted phases of these elements, in the same method. Most of those were relaxed by a learned potential and then loosely by DFT, which in a few left the potential's cell as it was.", "The states at the Fermi level are averaged over about 0.1 eV.", "A label such as Sn1 counts that element's sites, in the structure's order.", "Our list of phases has no other structure of this formula, so none was compared."], "values": {"formation_energy_eV_per_atom": -0.292, "energy_above_hull_meV_per_atom": 66, "cohesive_energy_eV_per_atom": 3.47, "band_gap_eV": 0.0, "states_at_fermi_level_per_eV_per_atom": 0.39, "unenhanced_sommerfeld_coefficient_mJ_per_K2_per_mol_of_atoms": 0.91, "density_g_per_cm3": 6.25, "volume_Å3_per_atom": 25.05, "magnetic_order": "none", "formation_energy_with_spin_orbit_eV_per_atom": -0.283, "band_gap_with_spin_orbit_eV": 0.0, "states_at_fermi_level_with_spin_orbit_per_eV_per_atom": 0.39, "dimensions_of_bonding": 3, "is_polar": false, "nearest_neighbours_Å": {"Sn–As": 2.85, "Sn–S": 2.88, "Sn–Se": 2.91}, "neighbours": {"Sn1": "2 As at 2.88 Å, 3 Se (1 at 2.91 and 2 at 2.97 Å) and 1 S at 2.93 Å [SnAs₂Se₃S octahedron]", "Sn2": "3 As (2 at 2.85 and 1 at 2.89 Å) and 3 Se (2 at 2.99 and 1 at 3.01 Å) [SnAs₃Se₃ octahedron]", "Sn3": "1 As at 2.86 Å, 2 S at 2.88 Å and 3 Se (2 at 2.96 and 1 at 3.04 Å) [SnAsS₂Se₃ octahedron]", "As": "6 Sn at 2.85 to 2.89 Å", "Se1 and Se2": "6 Sn at 2.91 to 3.04 Å", "S": "6 Sn (4 at 2.88 and 2 at 2.93 Å)"}, "shortest_distances_of_other_pairs_Å": {"Sn–Sn": 3.97}, "lowest_mixture_of_other_formulas": [{"formula": "SnSe", "space_group": "Pnma", "share_of_atoms": 0.5, "formation_energy_eV_per_atom": -0.478, "structure_is_from": "the Materials Project"}, {"formula": "SnAs", "space_group": "I4mm", "share_of_atoms": 0.333, "formation_energy_eV_per_atom": -0.094, "structure_is_by_analogy": true}, {"formula": "SnS", "space_group": "Pnma", "share_of_atoms": 0.167, "formation_energy_eV_per_atom": -0.522, "structure_is_from": "the Materials Project"}], "energy_above_that_mixture_meV_per_atom": 66}, "structure": {"cell": {"a": 18.163, "b": 4.114, "c": 8.286, "beta": 103.9}, "sites": [["Sn", "4i", 0.1662, 0, 0.5911], ["Sn", "4i", 0.1708, 0, 0.0744], ["Sn", "4i", 0.4969, 0, 0.2549], ["As", "4i", 0.3347, 0, 0.167], ["Se", "2a", 0, 0, 0], ["Se", "4i", 0.3309, 0, 0.665], ["S", "2c", 0, 0, 0.5]], "relaxed_in": "r²SCAN+rVV10", "before_relaxation": {"source": "a calculated one from the Alexandria database", "space_group": "C2/m", "cell": {"a": 18.389, "b": 4.169, "c": 8.374, "beta": 103.91}, "sites": [["Sn", "4i", 0.1658, 0, 0.5899], ["Sn", "4i", 0.1706, 0, 0.0739], ["Sn", "4i", 0.4969, 0, 0.2551], ["As", "4i", 0.334, 0, 0.1661], ["Se", "2a", 0, 0, 0], ["Se", "4i", 0.332, 0, 0.6654], ["S", "2c", 0, 0, 0.5]]}}, "notes_on_the_results": {"notes": ["Through its 2 As, 3 Se and 1 S, Sn1 shares edges with 12 Sn, and corners with 6 Sn (Sn–As/S/Se–Sn 178 to 180°). Through its 3 As and 3 Se, Sn2 shares edges with 12 Sn, and corners with 6 Sn (Sn–As/Se–Sn 178 to 180°). Through its 1 As, 3 Se and 2 S, Sn3 shares edges with 12 Sn, and corners with 6 Sn (Sn–As/S/Se–Sn 179 to 180°).", "The formation energy is relative to grey Sn, grey As, trigonal Se and orthorhombic S₈.", "No lower state came from starting with parallel or opposed spins."], "on_the_method": {"known_error": "On compounds with a large volume per atom in our tests, it missed measured formation enthalpies by 0.06 eV per atom and volumes by 1.7% on average. Its competing phases and elements may have used any of our builds. Put on one zero, their energies agreed within 0.13 meV per atom in nine of ten, but about one magnetic run in fifty ended in another state."}}, "run_times": {"relaxation_and_ground_state": ["The learned potential PET-MAD, first guess at the structure, which DFT may not use (12 atoms): 12 s on 4 vCPUs (AMD EPYC).", "r²SCAN+rVV10 single point (12 atoms, 36 k-points, spin-polarised): 23 s on 4 vCPUs (AMD EPYC).", "r²SCAN+rVV10 single point, 10 runs: from 6 s (12 atoms, 120 k-points, light settings) to 22 s (24 atoms, 60 k-points, spin-polarised, light settings) on 16 vCPUs (AMD EPYC), summing to 2.4 min.", "r²SCAN+rVV10 relaxation, 2 runs (12 atoms): 26 s (288 k-points, 6 steps) and 28 s (135 k-points, 7 steps) on 16 vCPUs (AMD EPYC).", "r²SCAN+rVV10 single point with band energies (12 atoms, 160 k-points, bands at 225 k-points): 16 s on 16 vCPUs (AMD EPYC).", "r²SCAN+rVV10 single point with density of states (12 atoms, 80 k-points, 640-point k-mesh for the density of states): 16 s on 16 vCPUs (AMD EPYC).", "r²SCAN+rVV10+SOC single point with density of states (12 atoms, 80 k-points, 640-point k-mesh for the density of states): 50 s on 16 vCPUs (AMD EPYC).", "Together these used 78 vCPU-minutes."]}}